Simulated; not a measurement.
{"formula": "Sr2PdRhO6", "space_group": "C2/m", "property": "band gap", "method": {"name": "HSE06, without phonons or spin–orbit coupling", "program": "The DFT code, with its own PAW data", "known_error": "In our one test on a magnet of a 4d or 5d metal HSE06's gap was about 2 eV wider than the measured one, and in 44 magnetic insulators of 3d metals it missed by 0.7 eV on average."}, "notes": ["The remaining notes are on the crystal's structure and ground state.", "Without a U, r²SCAN can turn an insulating oxide or halide with moments into a metal.", "r²SCAN can give a metal moments that are too large, or that the real one lacks, and can choose the wrong order."], "caution": "Some of these results are doubtful; see the notes after them.", "values": {"band_gap_eV": 0.1, "gap_type": null, "least_direct_gap_eV": null}, "structure": {"cell": {"a": 10.504, "b": 5.391, "c": 5.056, "beta": 110.18}, "sites": [["Sr", "4i", 0.2285, 0, 0.7101], ["Pd", "2a", 0, 0, 0], ["Rh", "2d", 0, 0.5, 0.5], ["O", "4i", 0.325, 0, 0.2284], ["O", "8j", 0.0721, 0.2469, 0.3043]], "relaxed_in": "r²SCAN", "starting_structure": "a calculated one from the Alexandria database"}, "ground_state": {"method": "r²SCAN", "program": "dft", "energy_above_hull_meV_per_atom": 78, "band_gap_eV": 0.0, "magnetic_order": "ferromagnetic", "kind_of_order_is_decided_in_this_method": false}, "notes_on_the_results": {"notes": ["By itself the majority spin has a gap of 2.57 eV, and the minority spin one of 0.10.", "The band edges were sought over the whole zone, but the least direct gap wasn't.", "HSE06's state is the lowest that the DFT code found in a search among other orbitals, spin states and valences, in the ground state's cell and magnetic order.", "It lies 0.6 meV per atom below the state that HSE06 reaches without a search, which has no gap.", "So the result hangs on a very small difference in energy.", "The DFT code warns that a still lower state of the electrons may exist.", "The search can miss a lower state, and doesn't try orders of the charges or orbitals that need a larger cell.", "The gap is from a k-mesh of 135 points, and changes by under 1% on one of 336.", "HSE06 can hold up moments and open a false gap in a compound of a 4d or 5d metal that is really a metal, as many ruthenates and molybdates are.", "The remaining notes are on the crystal's structure and ground state.", "The magnetic order is undecided, since the lowest states are too close to rank with confidence.", "The ground state leaves out spin–orbit coupling, which is strong on Rh, and can change or remove the moments, and with them the order and any gap."]}, "run_times": {"this_property": ["HSE06 single point (10 atoms, 135 k-points, spin-polarised): 57 s on 16 vCPUs (Intel Xeon).", "HSE06 search for a lower state of the electrons (10 atoms, 135 k-points, spin-polarised): 46 min on 16 vCPUs (Intel Xeon).", "HSE06 single point with a search for the band edges (10 atoms, 135 k-points, spin-polarised): 1.8 min on 16 vCPUs (Intel Xeon).", "HSE06 single point with a search for the band edges, on a denser k-mesh (10 atoms, 336 k-points, spin-polarised): 4.6 min on 16 vCPUs (Intel Xeon).", "Together these used 14 vCPU-hours."]}}